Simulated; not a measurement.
{"formula": "TlTaWO6", "space_group": "Ima2", "property": "lattice thermal conductivity", "of": {"temperature_K": 600}, "method": {"name": "the phonons' Boltzmann equation with three-phonon, four-phonon and isotope scattering, and wave-like tunnelling between branches, on forces from r²SCAN", "program": "The DFT code, phono3py 4.13 and FourPhonon 1.3, with our own scripts for the force constants", "known_error": "In our tests near 300 K, some in PBEsol, crystals that were too anharmonic for this method or had imaginary modes came out at 0.3 to 4 times the measured value."}, "notes": ["The crystal is taken as perfectly ordered, and any mixing of its elements on one kind of site, as in a solid solution, would usually lower the conductivity, and greatly if their masses differ widely.", "Wavevectors q are in the reciprocal axes of the conventional cell.", "The vibrations are calculated without spin–orbit coupling, which can shift them with such heavy atoms.", "The remaining notes are on the crystal's structure and ground state.", "In a wide-gap oxide of Ti, V, Nb, Ta, Mo or W, the gap in r²SCAN is typically 0 to 15% below the measured edge of absorption, by our tests.", "With spin–orbit coupling a gap in r²SCAN is usually too narrow, so it needn't be nearer the real one than the gap without."], "caution": "Some of these results are doubtful; see the notes after them.", "structure": {"cell": {"a": 7.339, "b": 10.179, "c": 7.562}, "sites": [["Tl", "4b", 0.25, 0.1465, 0], ["Ta", "4a", 0, 0, 0.3906], ["W", "4b", 0.25, 0.7429, 0.1666], ["O", "4b", 0.25, 0.0673, 0.3701], ["O", "4b", 0.25, 0.6809, 0.3839], ["O", "8c", 0.0686, 0.629, 0.696], ["O", "8c", 0.0696, 0.6291, 0.0648]], "relaxed_in": "r²SCAN", "starting_structure": "a calculated one from the Materials Project"}, "values": {"conductivity_W_per_m_K": null}, "ground_state": {"method": "r²SCAN", "program": "dft", "energy_above_hull_meV_per_atom": 0, "magnetic_order": "none"}, "notes_on_the_results": {"notes": ["The conductivity isn't settled, since at 600 K the calculated widths of its phonons are on average 14.2% of their frequencies, and we trust this perturbation theory only up to 8%. Without four-phonon scattering, whose calculated rates are unsure once they are so high, the mean width would be 9.1%. The fitted force constants give no imaginary phonon.", "The solution itself came to 1.23 W/(m K), as a mean over directions. That and the figures below may be far off, and count as no values. In our tests, crystals that were too anharmonic mostly came out at 0.4 to 0.9 times their measured conductivities, but CuI at 4 times. The force constants were fitted to the forces in 78 randomly displaced supercells, with Born charges found by perturbation theory with r²SCAN.", "By direction, the solution came to 1.31 W/(m K) along a, 1.20 along b and 1.17 along c.", "The heat capacity is 2.44 MJ/(m³ K). In displacements as large as classical thermal motion's, the cubic forces are 19% of the harmonic ones. The strongest bonds set that figure, which says little of a loosely held atom. Over all the modes, most of which carry little heat, the phonons' widths are on average 14.2% of their frequencies, and would be 9.1% without four-phonon scattering. Four-phonon collisions make 21% of the scattering of those that carry the heat.", "Half of the heat is carried by phonons below 107 cm⁻¹, and nine tenths below 531, in a spectrum that reaches 980. Half is carried by free paths of over 1.1 nm, in modes that hold 5.9% of the heat capacity. Half is carried by phonons that are faster than 2.5 km/s, and half by those that live longer than 0.45 ps. These medians follow whichever modes still carry the heat, so more scattering can raise them.", "By frequency, in steps of 100 cm⁻¹ from zero, the shares of the heat are 42, 29, 9, 6, 5, 2, 1 and 4%, with 3% above 800. By branch, counted from the lowest at each wavevector, the first 6 carry 0, 1, 0, 0, 0 and 0%, and the other 48 together 97%.", "These are the 8 modes with the largest shares of the heat on this mesh of 350 wavevectors, each with its number of equivalent wavevectors, its frequency, speed and lifetime, and their joint share: branch 11 at q = (2/7, 1/5, 1/5), ×8, 100 cm⁻¹, 4.8 km/s, 0.61 ps, 1.0%; branch 12 at q = (1/7, 1/5, 1/5), ×8, 98 cm⁻¹, 4.3 km/s, 0.70 ps, 1.0%; branch 10 at q = (3/7, 2/5, 1/5), ×8, 100 cm⁻¹, 3.9 km/s, 0.83 ps, 1.0%; branch 11 at q = (2/7, 2/5, 1/5), ×8, 100 cm⁻¹, 4.6 km/s, 0.59 ps, 0.9%; branch 2 at q = (1/7, 0, 0), ×2, 18 cm⁻¹, 2.5 km/s, 5.4 ps, 0.8%; branch 10 at q = (2/7, 2/5, 1/5), ×8, 88 cm⁻¹, 4.4 km/s, 0.55 ps, 0.8%; branch 9 at q = (1/7, 1/5, 2/5), ×8, 72 cm⁻¹, 4.3 km/s, 0.42 ps, 0.6%; branch 11 at q = (2/7, 3/5, 1/5), ×8, 107 cm⁻¹, 3.2 km/s, 0.82 ps, 0.6%. The modes nearest Γ also stand for the longer waves that the mesh misses, so their shares, and those of the lowest frequencies, depend on the mesh. The four-phonon rates are sampled at random, so the lifetime and share of a mode that is scattered mostly that way can be far off.", "It would be 12% higher without four-phonon scattering, the same with one isotope of each element, and the same by relaxation times, which treat every collision as resisting the flow. Tunnelling between modes gives 59% of it, or 0.72 W/(m K), which is left out of the shares of the heat above. In grains of 100 nm, whose walls scatter every phonon, it is 1.22 W/(m K), or 99% as much. That includes 0.73 W/(m K) of tunnelling, which was calculated again with the walls' scattering added to the modes' widths. Of the heat in those grains, tunnelling aside, half is carried below 107 cm⁻¹ and nine tenths below 535, and the lowest three branches carry 2%. With tunnelling, the conductivity within such a grain is 1.30 W/(m K) along a, 1.19 along b and 1.16 along c. Tunnelling isn't calculated again for the mean values without four-phonon scattering and with one isotope of each element, but is held at 0.72 W/(m K).", "By the fitted force constants, the lowest optical mode at Γ is 16 cm⁻¹, moving the atoms mostly along b, with 69% of its kinetic energy on Tl and 13% on W; and the lowest mode of the waves that double the cell, at q = (0, 1/2, 1/2), is 15 cm⁻¹, moving the atoms mostly along b, with 95% of its kinetic energy on Tl. Under 40 cm⁻¹ the fit can be off by tens of cm⁻¹, and can hide a weak instability. A mode can be low because its atoms are heavy, so these shares needn't show which atom is held most loosely.", "At 600 K its phonons are strongly damped. Heat then also shifts their frequencies, which is left out, and can change the value by a third or more.", "A separate calculation of its harmonic spectrum, by frozen waves, found no imaginary mode at its own wavevectors.", "The remaining notes are on the crystal's structure and ground state.", "The crystal's relaxation moved far from the starting structure."]}, "run_times": {"this_property": ["Drawing of randomly displaced supercells: 2 s on 4 vCPUs (Intel Xeon).", "r²SCAN single point, 58 runs: from 5 s (90 atoms, 2 k-points) to 31 s (90 atoms, 4 k-points) on 16 vCPUs, summing to 10 min.", "r²SCAN single point, 24 runs: from 22 s to 28 s (both of those: 54 atoms, 4 k-points) on 4 vCPUs (Intel Xeon), summing to 9.6 min.", "r²SCAN DFPT permittivity and Born charges with their ground state (18 atoms, 45 k-points, further k-points of its own for the field's response): 15 s on 16 vCPUs (AMD EPYC).", "phono3py and FourPhonon, phonon Boltzmann transport with three-phonon scattering and randomly sampled four-phonon processes, after a fit of force constants to given forces (18 atoms, 350 three-phonon q-points): 4.1 min on 16 vCPUs (AMD EPYC).", "Together these used 4.5 vCPU-hours."]}}